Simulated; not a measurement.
{"material": "amorphous Sc₀.₇B₀.₃O₁.₅ on 4H-SiC", "family": "amorphous insulators on GaN and silicon carbide", "design": {"channel": "4H-SiC", "host": "Sc", "guest": "B", "share": 0.3, "nitrogen": 0}, "what": "one cell of amorphous Sc₀.₇B₀.₃O₁.₅", "formula": "Sc32B14O69", "method": "Quenched from the melt with the learned potential PET-MAD, which also gave the vibrations, and relaxed with its cell in r²SCAN (our DFT code). The gap with vibrations is from one snapshot, so its difference from the gap at rest is noisy. A gap is at Γ. It passes over one filled level for every 20 anions, and up to as many empty ones that are spread over fewer than ten atoms. The optical permittivity is from r²SCAN in VASP.", "check_against_measurements": {"summary": "Barriers for holes were compared with 18 photoemission values from three groups, mostly of simple oxides on GaN. A change of insulator within one group's values was 0.63 eV off, against 1.03 eV for predicting no change, but among the metal oxides alone it was hardly better than predicting no change. Barriers for electrons failed the same check (1.6 eV off, no better than no change), and oxynitrides, the interface's own dipole and the other properties are unchecked.", "properties": {"barrier for holes": {"bar": "missed, with an error in a change of 0.63 eV, where 0.5 was allowed and predicting no change gives 1.03", "least_change_taken_as_resolved": "0.65 eV"}}, "failed": {"barrier for electrons": "an error in a change of 1.63 eV, against a bar of 0.50 and 1.60 for predicting no change"}}, "known_limit": "Against 12 measured cases on GaN and SiC, ten of this method's conduction edges were within about 0.8 eV, as often high as low. MgO's was about 3 eV too low, and that of an oxide of Al and Ti 1.5 eV too high. So a change in the barrier for electrons between insulators was no better than predicting none.", "caveats": ["By our own rule, a cell is partly crystallised if its cations' strongest Bragg peak is over half a perfect crystal's. Glassy ones have 0.15 to 0.4 of it, and some lie between.", "The hybrid's gaps of these glasses can miss those of real films by about 2 eV either way. Silica's is 9.9 eV against a measured 8.9 (Afanas'ev and Stesmans, 2000), and MgO's barriers on GaN are 2.3 eV for holes and 0.1 for electrons, against a measured 1.2 and 2.8 (Supardan and colleagues, 2019)."], "quench_ps": 14.4, "partly_crystallised": false, "density_g_cm3": 2.991, "optical_permittivity_zz": 3.358, "gap_ev": {"r2scan": 4.684, "hse06": 5.835, "dielectric_dependent_pbe0": 7.053, "dielectric_dependent_pbe0_with_vibrations": 6.627}, "cations": {"B": {"anions_around": 3.071, "median_bond_angstrom": 1.377}, "Sc": {"anions_around": 5.625, "median_bond_angstrom": 2.093}}, "largest_force_left_ev_angstrom": 0.051, "structure_from_learned_potential": {"lattice_angstrom": [[11.484, 0.0, 0.0], [0.0, 11.484, 0.0], [0.0, 0.0, 11.484]], "sites_fractional": [["O", 0.4411, 0.6681, 0.6844], ["O", 0.589, 0.2393, 0.5761], ["O", 0.0648, 0.7063, 0.5768], ["O", 0.3976, 0.2113, 0.7385], ["B", 0.5938, 0.4867, 0.6462], ["O", 0.4683, 0.413, 0.1495], ["O", 0.3448, 0.8612, 0.7951], ["Sc", 0.3065, 0.8649, 0.2395], ["Sc", 0.6551, 0.159, 0.9877], ["Sc", 0.3296, 0.0316, 0.7647], ["O", 0.332, 0.0527, 0.2264], ["B", 0.5064, 0.6637, 0.5835], ["Sc", 0.8896, 0.859, 0.3456], ["O", 0.7704, 0.2236, 0.3592], ["B", 0.9507, 0.362, 0.6354], ["O", 0.7005, 0.4765, 0.1553], ["B", 0.7503, 0.7742, 0.5929], ["Sc", 0.8092, 0.6245, 0.1678], ["Sc", 0.9244, 0.1838, 0.0517], ["Sc", 0.8368, 0.5645, 0.4339], ["O", 0.5208, 0.7659, 0.5265], ["O", 0.9578, 0.3082, 0.1622], ["O", 0.7968, 0.2581, 0.9642], ["O", 0.0782, 0.3388, 0.6312], ["Sc", 0.8518, 0.5538, 0.7232], ["Sc", 0.9485, 0.7008, 0.9484], ["O", 0.4572, 0.807, 0.2984], ["O", 0.1804, 0.5987, 0.4046], ["O", 0.1695, 0.0131, 0.6892], ["O", 0.7379, 0.9235, 0.2761], ["O", 0.2043, 0.2102, 0.8006], ["B", 0.3092, 0.0653, 0.3445], ["O", 0.8746, 0.2681, 0.609], ["Sc", 0.0511, 0.455, 0.1458], ["Sc", 0.6133, 0.8556, 0.3925], ["O", 0.2066, 0.7265, 0.2414], ["Sc", 0.344, 0.062, 0.0447], ["Sc", 0.5619, 0.278, 0.7575], ["O", 0.7568, 0.8459, 0.4969], ["O", 0.6847, 0.8024, 0.6907], ["O", 0.5608, 0.8557, 0.8815], ["O", 0.245, 0.9772, 0.3949], ["O", 0.0221, 0.6142, 0.81], ["O", 0.4507, 0.997, 0.6384], ["B", 0.0162, 0.918, 0.0705], ["Sc", 0.0854, 0.0753, 0.8441], ["O", 0.6822, 0.1659, 0.7985], ["O", 0.1323, 0.423, 0.9901], ["O", 0.2198, 0.6617, 0.8727], ["O", 0.5759, 0.0267, 0.4033], ["Sc", 0.8124, 0.3609, 0.2504], ["Sc", 0.1281, 0.0233, 0.528], ["Sc", 0.8456, 0.2208, 0.7957], ["Sc", 0.3066, 0.4054, 0.0403], ["O", 0.4284, 0.5308, 0.9582], ["Sc", 0.3693, 0.5469, 0.7995], ["O", 0.9168, 0.0462, 0.7832], ["O", 0.1903, 0.5363, 0.7179], ["O", 0.2209, 0.4372, 0.1997], ["O", 0.8073, 0.6676, 0.5878], ["B", 0.8676, 0.9551, 0.8417], ["B", 0.3074, 0.2679, 0.7911], ["O", 0.5611, 0.3046, 0.9356], ["B", 0.1514, 0.6931, 0.3375], ["O", 0.7884, 0.626, 0.8597], ["O", 0.8994, 0.8402, 0.8293], ["O", 0.7868, 0.756, 0.0461], ["O", 0.3059, 0.3777, 0.8373], ["O", 0.7154, 0.4437, 0.3955], ["O", 0.1218, 0.1892, 0.4923], ["O", 0.4445, 0.3716, 0.3621], ["O", 0.0698, 0.8273, 0.0106], ["O", 0.8386, 0.7008, 0.3222], ["Sc", 0.4253, 0.2496, 0.2296], ["Sc", 0.4865, 0.1149, 0.5192], ["Sc", 0.5623, 0.4838, 0.2965], ["Sc", 0.4947, 0.8427, 0.7062], ["O", 0.951, 0.9004, 0.1712], ["O", 0.9996, 0.9001, 0.5034], ["B", 0.136, 0.2983, 0.5281], ["Sc", 0.5717, 0.4493, 0.0195], ["O", 0.7857, 0.1026, 0.1274], ["B", 0.4905, 0.692, 0.2988], ["O", 0.0161, 0.0269, 0.0198], ["B", 0.1407, 0.6109, 0.8005], ["O", 0.0068, 0.2236, 0.893], ["O", 0.9304, 0.3944, 0.759], ["O", 0.6003, 0.968, 0.055], ["B", 0.5419, 0.9503, 0.9528], ["Sc", 0.2977, 0.47, 0.3469], ["O", 0.3293, 0.235, 0.076], ["Sc", 0.7722, 0.9262, 0.0996], ["O", 0.4702, 0.043, 0.9185], ["O", 0.0598, 0.7637, 0.3769], ["Sc", 0.2451, 0.8306, 0.9346], ["O", 0.1965, 0.3879, 0.4768], ["O", 0.5682, 0.5641, 0.5556], ["O", 0.511, 0.4534, 0.7242], ["O", 0.574, 0.1906, 0.175], ["Sc", 0.1121, 0.5346, 0.5585], ["O", 0.2306, 0.0141, 0.9223], ["O", 0.704, 0.4408, 0.6559], ["O", 0.9379, 0.4732, 0.5612], ["Sc", 0.6818, 0.1017, 0.2761], ["Sc", 0.7322, 0.3054, 0.5132], ["B", 0.0442, 0.7875, 0.4979], ["O", 0.3344, 0.8782, 0.0723], ["O", 0.3615, 0.1558, 0.399], ["O", 0.7771, 0.971, 0.9192], ["Sc", 0.1018, 0.3597, 0.8343], ["O", 0.4196, 0.5984, 0.3147], ["O", 0.9542, 0.5883, 0.0795], ["O", 0.6077, 0.6699, 0.2917], ["O", 0.9175, 0.4913, 0.2907], ["Sc", 0.7259, 0.7894, 0.8655]]}, "structure_after_r2scan": {"lattice_angstrom": [[11.425, -0.284, 0.002], [-0.284, 11.657, 0.163], [0.002, 0.163, 11.24]], "sites_fractional": [["O", 0.443, 0.6655, 0.6838], ["O", 0.5779, 0.2302, 0.5623], ["O", 0.1087, 0.7116, 0.6017], ["O", 0.3997, 0.2049, 0.7622], ["B", 0.5771, 0.4852, 0.6269], ["O", 0.49, 0.4224, 0.1325], ["O", 0.3551, 0.8574, 0.8061], ["Sc", 0.2899, 0.8673, 0.2538], ["Sc", 0.6497, 0.1714, 0.9746], ["Sc", 0.3465, 0.0252, 0.7721], ["O", 0.2899, 0.0447, 0.2261], ["B", 0.5083, 0.6697, 0.5809], ["Sc", 0.8909, 0.8516, 0.3537], ["O", 0.7393, 0.2362, 0.3351], ["B", 0.9366, 0.3666, 0.6313], ["O", 0.7122, 0.4907, 0.1396], ["B", 0.7554, 0.7658, 0.5967], ["Sc", 0.837, 0.624, 0.1531], ["Sc", 0.9243, 0.191, 0.0518], ["Sc", 0.8464, 0.577, 0.4265], ["O", 0.524, 0.7744, 0.5292], ["O", 0.9532, 0.3195, 0.1592], ["O", 0.8013, 0.2576, 0.9532], ["O", 0.0655, 0.3444, 0.6337], ["Sc", 0.8266, 0.5405, 0.7357], ["Sc", 0.9867, 0.7238, 0.946], ["O", 0.4383, 0.809, 0.3118], ["O", 0.167, 0.5795, 0.4009], ["O", 0.1812, 0.0073, 0.7042], ["O", 0.7498, 0.9304, 0.2812], ["O", 0.1958, 0.2174, 0.7856], ["B", 0.3059, 0.0734, 0.3424], ["O", 0.8607, 0.2734, 0.5956], ["Sc", 0.064, 0.4591, 0.1444], ["Sc", 0.6156, 0.8498, 0.3837], ["O", 0.1615, 0.7493, 0.2746], ["Sc", 0.3704, 0.0672, 0.0602], ["Sc", 0.5641, 0.2822, 0.7403], ["O", 0.7631, 0.8359, 0.4961], ["O", 0.6902, 0.7931, 0.6943], ["O", 0.5699, 0.8412, 0.8878], ["O", 0.2656, 0.9916, 0.426], ["O", 0.9902, 0.6071, 0.8026], ["O", 0.4646, 0.9946, 0.6447], ["B", 0.0258, 0.9358, 0.0867], ["Sc", 0.0958, 0.0784, 0.8538], ["O", 0.6771, 0.1672, 0.7903], ["O", 0.1412, 0.426, 0.9884], ["O", 0.1612, 0.6939, 0.881], ["O", 0.5712, 0.0155, 0.3921], ["Sc", 0.8094, 0.3762, 0.2405], ["Sc", 0.1341, 0.0227, 0.5434], ["Sc", 0.8477, 0.2093, 0.7863], ["Sc", 0.3178, 0.407, 0.0354], ["O", 0.4319, 0.5387, 0.9424], ["Sc", 0.3676, 0.5353, 0.785], ["O", 0.9284, 0.0406, 0.7776], ["O", 0.1769, 0.5385, 0.7446], ["O", 0.2331, 0.4282, 0.2023], ["O", 0.811, 0.6626, 0.5954], ["B", 0.8738, 0.9458, 0.8334], ["B", 0.306, 0.2639, 0.7957], ["O", 0.5776, 0.3248, 0.9182], ["B", 0.1188, 0.6761, 0.357], ["O", 0.7209, 0.5893, 0.8657], ["O", 0.9061, 0.8338, 0.8196], ["O", 0.8196, 0.7564, 0.0344], ["O", 0.3087, 0.3719, 0.8406], ["O", 0.7178, 0.4567, 0.3859], ["O", 0.13, 0.1912, 0.5131], ["O", 0.4566, 0.3872, 0.3565], ["O", 0.0834, 0.8538, 0.0256], ["O", 0.821, 0.7043, 0.3048], ["Sc", 0.4393, 0.2692, 0.2196], ["Sc", 0.4827, 0.0993, 0.5049], ["Sc", 0.5653, 0.505, 0.2806], ["Sc", 0.503, 0.8396, 0.7117], ["O", 0.9619, 0.9094, 0.1881], ["O", 0.0227, 0.8831, 0.502], ["B", 0.1403, 0.3002, 0.5452], ["Sc", 0.5941, 0.4762, 0.986], ["O", 0.7778, 0.0993, 0.1124], ["B", 0.473, 0.7003, 0.2963], ["O", 0.0201, 0.0415, 0.0316], ["B", 0.111, 0.6175, 0.8048], ["O", 0.0078, 0.2215, 0.8906], ["O", 0.9126, 0.3876, 0.7578], ["O", 0.609, 0.9183, 0.0781], ["B", 0.5577, 0.927, 0.9695], ["Sc", 0.3017, 0.4657, 0.3552], ["O", 0.3371, 0.2392, 0.075], ["Sc", 0.7829, 0.9228, 0.0979], ["O", 0.5009, 0.0279, 0.9371], ["O", 0.012, 0.7031, 0.4185], ["Sc", 0.2517, 0.8407, 0.9461], ["O", 0.2143, 0.3896, 0.5048], ["O", 0.5667, 0.5751, 0.5446], ["O", 0.4844, 0.4428, 0.6925], ["O", 0.546, 0.1568, 0.15], ["Sc", 0.1088, 0.5319, 0.5692], ["O", 0.2512, 0.0247, 0.9309], ["O", 0.682, 0.4328, 0.645], ["O", 0.9327, 0.478, 0.5618], ["Sc", 0.6726, 0.0934, 0.2594], ["Sc", 0.7178, 0.3101, 0.4962], ["B", 0.0506, 0.7705, 0.5215], ["O", 0.3406, 0.8788, 0.0881], ["O", 0.373, 0.1672, 0.3726], ["O", 0.7829, 0.9573, 0.9113], ["Sc", 0.1012, 0.3614, 0.8326], ["O", 0.4047, 0.602, 0.2981], ["O", 0.9855, 0.597, 0.0691], ["O", 0.5916, 0.6878, 0.2891], ["O", 0.9246, 0.5048, 0.2814], ["Sc", 0.7282, 0.7705, 0.8718]]}, "run_times": ["r²SCAN and HSE06 on the channel's crystal in our DFT code (8 atoms): 8 s on 16 vCPUs (Intel Xeon).", "melt, quench and vibrations of the glass with PET-MAD, 6 runs (115 atoms): 2,569 to 2,787 s each on 4 vCPUs (AMD EPYC).", "r²SCAN relaxation of the glass in our DFT code, 6 runs (115 atoms): 345 to 690 s each on 16 vCPUs (Intel Xeon).", "levels of the glass in our DFT code, once with HSE06 and twice with dielectric-dependent PBE0, 6 runs (115 atoms): 360 to 663 s each on 16 vCPUs (Intel Xeon).", "melt and quench of the insulator on the channel with PET-MAD, 10 runs (280 atoms): 1,149 to 1,436 s each on 16 vCPUs (AMD EPYC).", "r²SCAN relaxation of the stack in our DFT code, 10 runs (376 atoms): 237 to 563 s each on 16 vCPUs (Intel Xeon)."]}